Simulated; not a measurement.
{"material": "amorphous SiO₂/largely crystalline HfO₂ with an oxide layer of 75% Sm and 25% Ga", "family": "dipole layers between amorphous silica and largely crystalline hafnia", "design": {"dopant": "Sm", "codopant": "Ga", "share": 25}, "added_cations_1e14_per_cm2": {"Ga": 1.81, "Sm": 5.44}, "method": "Learned potentials made this structure. NEP89 quenched the two films, and PET-MAD relaxed them, and then, with every mass set to 25 u, melted the middle of the stack at 5000 K, held it at 3200 K for 4.5 ps, cooled it to 1400 K in 9 ps and then to 100 K, and relaxed it. r²SCAN in our DFT code at 500 eV (PAW, Γ point, dipole correction) then relaxed it for up to 12 steps, towards 0.12 eV/Å. Atoms tagged 0 stayed where the potentials put them, and those tagged 2 moved as one body. The undoped stacks' and crystalline oxides' values were calculated beforehand in our DFT code, with the same PAW files. A threshold shift is the vacuum step of a blank, which is the same stack with a layer of HfO₂, less this stack's. The learned potential is poor for open 4f shells, so it melted Y in place of Sm, and only the DFT relaxation tells the two apart. There Sm is trivalent, with its 4f electrons held in the core, so their levels are left out of the gap.", "check_against_measurements": "This method missed its check: for six elements, differences between mean shifts were 0.32 V off, where 0.25 was allowed and predicting no change gives 0.44. That supports a large change's direction, and not its size. The other quantities are unchecked. No measured shift was compared for Ga. No measured shift was compared for Sm.", "limits": "There is no silicon channel, gate metal or fixed charge, and the layer was put at the interface by hand. The potentials have no explicit long-range electrostatics. PET-MAD's energies favour large dipoles more than r²SCAN's do, so it probably exaggerates differences between layers. The slab's free faces can set its gap. The melt's height is fixed by an assumed volume for each oxide, which the added thickness mostly repeats.", "note": "This is one small glass. Its step scatters from glass to glass by 0.6 to 1.2 V, depending on the layer, so only the mean of many is a prediction. A state's shares are as our DFT code divides it among the atoms, and another division would give other shares.", "caution": "Some of these results are doubtful; see the notes after them.", "zero_of_the_shifts": "The blank only adds HfO₂ to HfO₂, which should shift nothing, yet its vacuum step lies 0.26 ± 0.05 V from that of the stack with no layer, for an unknown cause. So the zero of these shifts is unsure by about that much, and those from the blank were mostly more negative than the measured ones.", "threshold_shift_of_all_cells_V": {"mean": -0.354, "standard_error": 0.072, "cells": 126, "mean_from_the_stack_with_no_layer": -0.102}, "r2SCAN": {"vacuum_step_hafnia_less_silica_eV": -0.758, "slab_gap_eV": 4.001, "highest_filled_state_shares": {"O": 0.94, "Si": 0.0, "Hf": 0.05, "Ga": 0.0, "Sm": 0.0}, "lowest_empty_state_shares": {"O": 0.57, "Si": 0.05, "Hf": 0.1, "Ga": 0.15, "Sm": 0.13}, "threshold_shift_V": -1.187, "largest_force_left_eV_per_angstrom": 0.422, "dopants": {"Ga": {"effective_coordination_number": 4.48, "oxygen_bond_angstrom": 1.918, "share_of_its_oxygens_on_Si": 0.25, "share_of_its_oxygens_on_Hf": 0.75}, "Sm": {"effective_coordination_number": 5.4, "oxygen_bond_angstrom": 2.309, "share_of_its_oxygens_on_Si": 0.48, "share_of_its_oxygens_on_Hf": 0.6}}, "Si_O_Si_bridges": 41, "oxygens_on_one_Si": 14, "O_O_bonds": 0}, "structure_from_the_learned_potentials": {"cell_angstrom": [10.5, 10.5, 29.0], "elements": "O O O O O Si Si O Si Si Si Si O O O O O O Si O O O Si O Si Si O Si Si O O O O O O Si O O O O Si O O O O Si Si Si O O O Si Si Si O O O O O O O Si O O O Si O O Si Si O O Hf Hf O Hf Hf O Hf O O O O O Hf O O O O Hf O O Hf Hf Hf Hf Hf O Hf O O Hf Hf O O O O O O O O Hf O O Hf O Hf O O O O O Hf O O Hf O O O O O Hf O O O O Hf O Hf O O O Hf O O O Ga O Sm Sm O Ga O Sm O O Sm O O Sm Sm O O O", "tags": "11100010101011010011110001001100010111001110101101010011110111000111000021212112221112111112212111112221211122222222222121111112212221112112122211111111111111111111", "positions_angstrom": [[7.655, 0.516, 10.094], [1.121, 8.274, 9.594], [7.896, 0.244, 12.888], [3.056, 2.138, 5.226], [9.836, 2.84, 7.518], [6.588, 8.017, 8.475], [0.016, 8.177, 10.793], [6.633, 6.939, 7.271], [2.681, 8.264, 9.216], [5.746, 5.693, 6.783], [7.423, 6.315, 13.851], [9.728, 3.36, 5.964], [9.477, 9.335, 10.372], [5.184, 3.357, 15.577], [7.892, 8.933, 8.321], [4.563, 3.598, 12.423], [4.562, 0.267, 6.393], [6.863, 2.815, 7.459], [6.338, 6.239, 11.124], [0.198, 4.098, 10.6], [9.191, 2.109, 11.442], [6.582, 7.227, 9.88], [1.737, 2.535, 6.059], [1.404, 1.349, 7.136], [3.181, 6.99, 6.639], [0.63, 5.549, 10.086], [0.522, 5.616, 8.468], [4.098, 9.515, 7.26], [1.064, 1.812, 13.705], [3.44, 8.214, 10.644], [2.936, 9.624, 8.411], [5.341, 8.984, 8.149], [10.031, 4.957, 6.089], [1.228, 2.233, 12.127], [1.696, 6.51, 6.238], [0.167, 2.532, 10.947], [6.727, 4.664, 11.071], [7.405, 7.681, 14.953], [3.284, 7.019, 8.273], [5.412, 4.876, 8.145], [5.712, 3.381, 11.331], [0.558, 1.685, 9.625], [7.196, 6.886, 12.36], [1.871, 3.975, 6.828], [5.477, 6.915, 16.739], [6.883, 3.196, 5.864], [9.813, 5.654, 17.447], [5.724, 7.398, 15.241], [3.531, 8.483, 6.137], [8.576, 5.31, 14.111], [0.426, 2.668, 5.104], [3.296, 6.815, 11.434], [5.512, 3.273, 8.259], [0.095, 1.511, 8.091], [10.042, 6.618, 10.664], [5.866, 5.936, 14.401], [2.132, 5.89, 10.71], [0.434, 8.375, 12.354], [6.562, 4.777, 5.734], [6.594, 2.156, 12.0], [9.146, 10.132, 16.392], [8.639, 10.07, 9.178], [9.449, 0.382, 7.993], [4.343, 6.039, 6.059], [8.344, 2.953, 5.256], [7.858, 1.192, 11.581], [5.357, 2.873, 9.817], [4.747, 6.137, 11.383], [0.892, 5.282, 6.929], [4.426, 1.811, 6.017], [4.299, 2.592, 7.44], [5.72, 2.302, 5.169], [7.418, 1.769, 23.466], [0.595, 3.123, 19.676], [2.165, 0.626, 23.886], [0.338, 7.628, 19.843], [3.918, 1.776, 23.466], [5.762, 9.464, 20.193], [9.151, 10.49, 18.48], [2.162, 5.879, 23.894], [0.415, 3.029, 21.887], [9.165, 8.319, 23.835], [7.443, 9.092, 18.084], [2.452, 6.957, 19.107], [3.964, 2.97, 19.81], [5.67, 0.625, 23.889], [10.122, 8.288, 15.126], [0.241, 5.677, 18.833], [2.145, 9.333, 20.235], [5.772, 0.261, 18.473], [9.174, 3.708, 20.122], [0.413, 5.554, 22.079], [3.913, 7.029, 23.464], [2.143, 0.293, 18.845], [9.166, 9.687, 22.357], [5.409, 4.854, 16.902], [7.378, 7.909, 19.802], [6.791, 4.091, 17.986], [7.24, 3.128, 19.665], [5.657, 6.934, 19.583], [9.163, 5.877, 23.896], [0.414, 1.772, 23.467], [5.667, 9.69, 22.361], [2.242, 1.804, 20.14], [5.665, 5.881, 23.893], [3.995, 4.262, 18.192], [7.703, 1.299, 18.672], [5.864, 0.363, 16.458], [7.418, 0.304, 22.068], [5.665, 3.067, 23.841], [9.166, 3.064, 23.849], [2.164, 9.693, 22.357], [2.162, 8.32, 23.829], [0.414, 8.28, 21.876], [7.416, 7.026, 23.466], [0.414, 0.307, 22.071], [9.165, 4.436, 22.374], [7.425, 3.027, 21.888], [5.661, 8.322, 23.835], [4.948, 8.582, 14.599], [3.916, 8.281, 21.877], [0.26, 8.833, 18.194], [2.16, 5.345, 17.827], [9.044, 6.913, 20.167], [2.204, 8.186, 15.546], [1.179, 7.365, 13.988], [1.469, 3.435, 17.776], [7.42, 8.276, 21.879], [3.914, 5.553, 22.08], [5.615, 1.753, 19.842], [3.919, 0.307, 22.073], [5.665, 4.441, 22.371], [2.167, 3.067, 23.841], [4.008, 9.421, 18.242], [2.192, 4.33, 20.208], [5.622, 4.187, 20.354], [0.413, 7.028, 23.463], [1.884, 2.97, 14.535], [4.05, 8.057, 19.757], [9.164, 0.62, 23.887], [9.146, 9.473, 20.207], [7.417, 5.553, 22.08], [2.162, 4.44, 22.37], [3.917, 3.029, 21.884], [3.882, 1.105, 14.816], [0.192, 1.19, 18.884], [0.831, 9.075, 16.436], [2.994, 6.935, 13.011], [5.85, 1.553, 14.592], [10.212, 4.184, 14.996], [0.622, 5.943, 16.444], [8.462, 8.343, 16.459], [8.698, 6.829, 17.428], [3.116, 2.576, 16.369], [9.294, 4.238, 16.95], [3.225, 5.069, 16.017], [3.779, 9.779, 15.938], [3.806, 1.443, 18.168], [1.201, 0.232, 13.924], [9.593, 10.308, 14.146], [3.289, 4.726, 13.825], [1.089, 5.447, 13.794], [10.01, 2.076, 14.229], [1.803, 0.145, 16.808]]}, "structure_after_r2SCAN": {"cell_angstrom": [10.5, 10.5, 29.0], "elements": "O O O O O Si Si O Si Si Si Si O O O O O O Si O O O Si O Si Si O Si Si O O O O O O Si O O O O Si O O O O Si Si Si O O O Si Si Si O O O O O O O Si O O O Si O O Si Si O O Hf Hf O Hf Hf O Hf O O O O O Hf O O O O Hf O O Hf Hf Hf Hf Hf O Hf O O Hf Hf O O O O O O O O Hf O O Hf O Hf O O O O O Hf O O Hf O O O O O Hf O O O O Hf O Hf O O O Hf O O O Ga O Sm Sm O Ga O Sm O O Sm O O Sm Sm O O O", "tags": "11100010101011010011110001001100010111001110101101010011110111000111000021212112221112111112212111112221211122222222222121111112212221112112122211111111111111111111", "positions_angstrom": [[7.665, 0.542, 10.007], [1.139, 8.27, 9.634], [7.792, 0.235, 12.736], [3.056, 2.138, 5.226], [9.836, 2.84, 7.518], [6.588, 8.017, 8.475], [0.009, 8.119, 10.804], [6.633, 6.939, 7.271], [2.692, 8.266, 9.223], [5.746, 5.693, 6.783], [7.574, 6.287, 13.79], [9.728, 3.36, 5.964], [9.47, 9.305, 10.382], [5.337, 3.408, 15.344], [7.892, 8.933, 8.321], [4.609, 3.476, 12.26], [4.562, 0.267, 6.393], [6.863, 2.815, 7.459], [6.314, 6.283, 11.135], [0.362, 4.033, 10.619], [9.329, 2.0, 11.371], [6.502, 7.281, 9.896], [1.737, 2.535, 6.059], [1.404, 1.349, 7.136], [3.181, 6.99, 6.639], [0.696, 5.511, 10.09], [0.522, 5.616, 8.468], [4.098, 9.515, 7.26], [1.194, 1.63, 13.645], [3.485, 8.24, 10.631], [2.936, 9.624, 8.411], [5.341, 8.984, 8.149], [10.031, 4.957, 6.089], [1.36, 2.004, 12.052], [1.696, 6.51, 6.238], [0.31, 2.456, 10.925], [6.672, 4.728, 10.904], [7.501, 7.683, 14.821], [3.284, 7.019, 8.273], [5.412, 4.876, 8.145], [5.779, 3.389, 11.214], [0.656, 1.649, 9.579], [7.309, 6.844, 12.298], [1.871, 3.975, 6.828], [5.484, 7.045, 16.546], [6.883, 3.196, 5.864], [10.022, 5.736, 17.288], [5.828, 7.404, 15.037], [3.531, 8.483, 6.137], [8.684, 5.246, 14.06], [0.426, 2.668, 5.104], [3.283, 6.893, 11.483], [5.512, 3.273, 8.259], [0.095, 1.511, 8.091], [10.074, 6.556, 10.646], [6.035, 5.87, 14.35], [2.197, 5.911, 10.689], [0.346, 8.311, 12.376], [6.562, 4.777, 5.734], [6.802, 2.317, 11.892], [9.626, 10.178, 16.167], [8.655, 10.056, 9.165], [9.449, 0.382, 7.993], [4.343, 6.039, 6.059], [8.344, 2.953, 5.256], [7.916, 1.219, 11.47], [5.397, 2.78, 9.766], [4.75, 6.206, 11.58], [0.892, 5.282, 6.929], [4.426, 1.811, 6.017], [4.299, 2.592, 7.44], [5.72, 2.302, 5.169], [7.722, 1.841, 23.222], [0.868, 3.157, 19.462], [2.469, 0.697, 23.642], [0.781, 7.743, 19.584], [4.221, 1.848, 23.222], [6.066, 9.55, 19.932], [9.422, 10.615, 18.265], [2.466, 5.951, 23.65], [0.718, 3.101, 21.643], [9.469, 8.39, 23.591], [7.769, 9.183, 17.793], [2.809, 7.012, 18.89], [4.283, 3.035, 19.587], [5.973, 0.697, 23.645], [9.999, 8.139, 14.926], [0.569, 5.87, 18.558], [2.424, 9.352, 20.023], [6.027, 0.353, 18.263], [9.469, 3.815, 19.896], [0.716, 5.626, 21.835], [4.216, 7.101, 23.219], [2.437, 0.333, 18.666], [9.469, 9.758, 22.113], [5.601, 4.916, 16.609], [7.772, 8.001, 19.566], [6.968, 4.137, 17.681], [7.538, 3.235, 19.375], [6.036, 7.022, 19.357], [9.466, 5.949, 23.652], [0.718, 1.844, 23.222], [5.97, 9.762, 22.116], [2.535, 1.851, 19.935], [5.968, 5.953, 23.649], [4.222, 4.3, 17.933], [7.973, 1.43, 18.337], [6.085, 0.35, 16.224], [7.721, 0.376, 21.824], [5.968, 3.139, 23.596], [9.47, 3.136, 23.605], [2.468, 9.764, 22.113], [2.465, 8.392, 23.585], [0.718, 8.352, 21.632], [7.719, 7.098, 23.222], [0.718, 0.379, 21.827], [9.468, 4.508, 22.13], [7.728, 3.098, 21.643], [5.965, 8.393, 23.591], [5.054, 8.461, 14.208], [4.219, 8.353, 21.633], [0.607, 9.023, 18.016], [2.433, 5.401, 17.63], [9.451, 7.086, 19.952], [2.138, 8.281, 15.488], [1.104, 7.13, 14.171], [1.66, 3.53, 17.548], [7.723, 8.348, 21.635], [4.218, 5.625, 21.836], [5.964, 1.844, 19.637], [4.222, 0.379, 21.829], [5.969, 4.513, 22.127], [2.47, 3.138, 23.597], [4.251, 9.493, 18.05], [2.479, 4.385, 19.945], [5.916, 4.273, 20.093], [0.717, 7.1, 23.219], [1.964, 2.837, 14.42], [4.424, 8.104, 19.526], [9.467, 0.692, 23.643], [9.301, 9.66, 19.978], [7.72, 5.625, 21.835], [2.466, 4.511, 22.126], [4.22, 3.101, 21.64], [4.082, 1.064, 14.523], [0.467, 1.279, 18.691], [0.918, 9.498, 16.16], [2.86, 7.006, 13.015], [6.096, 1.574, 14.307], [10.302, 3.969, 14.946], [0.709, 5.994, 16.123], [8.664, 8.35, 16.288], [8.852, 6.855, 17.314], [3.34, 2.524, 16.205], [9.532, 4.251, 17.0], [3.38, 5.207, 15.806], [3.971, 9.704, 15.682], [4.142, 1.482, 18.053], [1.371, 0.06, 13.938], [9.675, 10.032, 13.68], [3.344, 4.691, 13.617], [1.109, 5.253, 13.617], [10.112, 1.857, 14.055], [2.108, 0.387, 16.638]]}, "notes_on_the_results": {"known_limit": "Where our DFT code holds a lanthanide's 4f shell in the core, it uses pslibrary's PAW files with an added f projector. That projector was set by agreement with VASP, so a repeat in VASP isn't wholly independent. "}, "run_times": ["melt and quench of 2 cells with the learned potential PET-MAD, 64 runs (164 atoms): 3,313 to 5,301 s each on 4 vCPUs (AMD EPYC, Intel Xeon).", "r²SCAN relaxation in our DFT code, 128 runs (164 atoms): 157 to 1,051 s each on 16 vCPUs (AMD EPYC, Intel Xeon).", "HSE06 single point in our DFT code, 4 runs (164 atoms): 526 to 1,251 s each on 16 vCPUs (AMD EPYC, Intel Xeon)."]}